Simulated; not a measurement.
{"formula": "Cs3Np2Cl9", "space_group": "R-3c", "property": "Mössbauer parameters", "of": {"nucleus": "237Np"}, "method": {"name": "r²SCAN", "program": "dft", "known_error": "In our tests its isomer shifts missed 6 measured ones by 6 mm/s on average, of a range of 92."}, "notes": ["The parameters are for atoms at rest. They are calculated with harder PAW data than usual. Velocities are for the γ ray of 59.54 keV. They are calculated without the U, on the structure and in the magnetic order that r²SCAN+U gave. The coupling is eQVzz, for the ground level's tabulated quadrupole moment Q of +3886 mb (Stone, IAEA, INDC(NDS)-0833, 2021).", "The isomer shift is against NpAl₂, from the density at the nucleus by a straight line that is fitted to the measured shifts of 6 sites. So few sites, of which only one is in a metal, make the known error itself unsure. The one of Np(VI) was missed by 16 mm/s when it was left out of the fit. We haven't compared this nucleus's calculated couplings with measured ones.", "Spin–orbit coupling is left out, which can move the gradients at and beside Np. In our tests it moved some heavy elements' by next to nothing, and Bi's in Bi₂Se₃ by over half.", "The gradients are those of the magnetic state, whose order, uneven filling of the orbitals or slight distortion can give a site a gradient or an asymmetry that the structure's symmetry forbids.", "The remaining notes are on the crystal's structure and ground state.", "The ground state's moments on neptunium are the spins alone, without the orbital moments that spin–orbit coupling brings. The real moments on neptunium, and their order, may be quite different, or they may vanish.", "r²SCAN+U can choose the wrong magnetic order, or give one to a crystal that really has none."], "caution": "The crystal's structure or ground state is in some doubt; see the notes after the results.", "structure": {"cell": {"a": 13.403, "c": 18.524}, "sites": [["Cs", "18e", 0.3341, 0, 0.25], ["Np", "12c", 0, 0, 0.1435], ["Cl", "18e", 0.8466, 0, 0.25], ["Cl", "36f", 0.0105, 0.1851, 0.4177]], "relaxed_in": "r²SCAN+U (U = 1 eV on Np)", "starting_structure": "a calculated one from the Alexandria database"}, "values": {"sites": {"Np": {"isomer_shift_mm_per_s": 27, "quadrupole_coupling_mm_per_s": null}}}, "ground_state": {"method": "r²SCAN+U", "program": "dft", "energy_above_hull_meV_per_atom": 29, "magnetic_order": "antiferromagnetic"}, "notes_on_the_results": {"notes": ["At Np the calculation gives a quadrupole coupling eQVzz of +19.70 mm/s, from Vzz = +10.1 along c and η = 0, with Vzz in 10²¹ V/m².", "No quadrupole coupling is given as a value, since the f shell may be partly filled, and this calculation can't be relied on for which of its orbitals are filled.", "No hyperfine field is given, since at Np it usually comes mostly from the 5f electrons' orbital moment, which needs spin–orbit coupling.", "The remaining notes are on the crystal's structure and ground state.", "The electrons with a U may settle in several states, and this is the lowest that a search found in this cell."]}, "run_times": {"this_property": ["r²SCAN single point, 2 runs (28 atoms, spin-polarised): 55 s (3×3×3 k-mesh) and 77 s (50 k-points) on 16 vCPUs (Intel Xeon).", "r²SCAN single point with electric field gradients (28 atoms, 50 k-points, spin-polarised, 800 eV cutoff): 6.5 min on 16 vCPUs (Intel Xeon).", "Together these used 2.3 vCPU-hours."]}}